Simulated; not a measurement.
{"formula": "Mg2MnAl3S8", "space_group": "R-3m", "property": "magnetic moments under pressure", "method": {"name": "r²SCAN, from cells of slightly less and more volume with the shape and atoms relaxed, at 0 K", "program": "dft", "known_error": "In our tests of r²SCAN on three strongly magnetic metals, the net moment's fall with pressure was within 12% of the measured one in two of them, but three times too small in YFe₂, and in 29 crystals whose d ln m/d ln V was 1 or more, another meta-GGA found no magnetic order in half, and typically differed by a factor of two in the rest."}, "notes": ["The remaining notes are on the crystal's structure and ground state.", "Without a U, r²SCAN can turn an insulating sulfide or selenide with moments into a metal, as r²SCAN did GaV₄S₈ in our tests, though most such metals had no gap in HSE06 either.", "r²SCAN can give a metal moments that are too large, or that the real one lacks, and can choose the wrong order."], "caution": "The crystal's structure or ground state is in some doubt; see the notes after the results.", "values": {"log_moment_slope_with_log_volume": 0.39, "hydrostatic_bulk_modulus_GPa": 84.3}, "structure": {"cell": {"a": 7.204, "c": 17.741}, "sites": [["Mg", "6c", 0, 0, 0.3749], ["Mn", "3a", 0, 0, 0], ["Al", "9d", 0.5, 0, 0.5], ["S", "6c", 0, 0, 0.2385], ["S", "18h", 0.1519, 0.8481, 0.0892]], "relaxed_in": "r²SCAN", "starting_structure": "a calculated one from the Materials Project"}, "ground_state": {"method": "r²SCAN", "program": "dft", "energy_above_hull_meV_per_atom": 31, "magnetic_order": "ferromagnetic"}, "notes_on_the_results": {"notes": ["With 2% less and more volume (steps of 0.02 in ln V), and the shape and atoms relaxed, in the same magnetic order, the pressure changes by +1.76 and −1.62 GPa, which is a bulk modulus of 84.3 GPa. Each 1% of volume changes a by 0.33% and c by 0.33%.", "The integral of the spin density's size, which is 0.33 μB per atom, changes by −0.76% when squeezed and by +0.80% when stretched, so d ln m/d ln V is 0.39. The net moment doesn't change.", "The remaining notes are on the crystal's structure and ground state.", "The Mn ions lie on a symmetry axis and, by a rough count from the net moment, may have their d level partly filled, and no run started from a Jahn–Teller distortion that alternates from ion to ion. So r²SCAN could have missed a gap that needs such a distortion, or an order of the orbitals or charges.", "The ground state's Fermi level lies about 0.4 eV below a gap of about 0.9 eV, with 1 hole between them for every 14 atoms."]}, "run_times": {"this_property": ["r²SCAN relaxation in a fixed cell, 5 runs (14 atoms, 7×7×7 k-mesh, spin-polarised): from 11 s (1 step) to 27 s (4 steps) on 16 vCPUs (AMD EPYC), summing to 89 s."]}}